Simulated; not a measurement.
{"formula": "YBiCu2O2S2", "space_group": "P4mm", "property": "band gap under pressure", "method": {"name": "r²SCAN, from cells of slightly less and more volume with the shape and atoms relaxed, at 0 K", "program": "dft", "known_error": "In our tests of r²SCAN on nine mostly stiff crystals without moments, the gap's dE/d ln V was on average 1.0 eV from the measured one and its dE/dP 7 meV per GPa, though a soft crystal's error per GPa can be many times that."}, "notes": ["The slopes leave out spin–orbit coupling, which can change them.", "The remaining notes are on the crystal's structure and ground state.", "r²SCAN binds monovalent Cu in oxides too weakly against divalent Cu and the metal, by about 0.1 eV for each Cu atom in our test against measurement. So it makes Cu₂O unstable against CuO and Cu, though the real one is stable.", "r²SCAN puts Cu's and Ag's filled d levels too high, so such a compound's gap is typically 0.6 to 1.1 eV too narrow, and can close.", "With spin–orbit coupling a gap in r²SCAN is usually too narrow, so it needn't be nearer the real one than the gap without."], "structure": {"cell": {"a": 3.826, "c": 8.506}, "sites": [["Y", "1a", 0, 0, 0], ["Bi", "1b", 0.5, 0.5, 0.285], ["Cu", "2c", 0.5, 0, 0.6555], ["O", "2c", 0.5, 0, 0.1411], ["S", "1a", 0, 0, 0.4923], ["S", "1b", 0.5, 0.5, 0.8301]], "relaxed_in": "r²SCAN", "starting_structure": "a calculated one from the Open Quantum Materials Database"}, "values": {"gap_slope_with_pressure_meV_per_GPa": 56.4, "gap_slope_with_log_volume_eV": -5.34, "least_direct_gap_slope_with_log_volume_eV": -6.37, "hydrostatic_bulk_modulus_GPa": 94.6}, "ground_state": {"method": "r²SCAN", "program": "dft", "energy_above_hull_meV_per_atom": 25, "band_gap_eV": 1.1, "band_gap_with_spin_orbit_eV": 0.84, "magnetic_order": "none"}, "notes_on_the_results": {"notes": ["With 2% less and more volume (steps of 0.02 in ln V), and the shape and atoms relaxed, the pressure changes by +1.99 and −1.80 GPa, which is a bulk modulus of 94.6 GPa. Each 1% of volume changes a by 0.24% and c by 0.51%.", "The r²SCAN gap changes by +106 meV when squeezed and by −108 meV when stretched, so dE/d ln V is −5.34 eV and dE/dP is 56.4 meV per GPa.", "The least direct gap changes by +127 meV when squeezed and by −128 meV when stretched, so its dE/d ln V is −6.37 eV and its dE/dP is 67.3 meV per GPa."]}, "run_times": {"this_property": ["r²SCAN relaxation in a fixed cell, 5 runs (8 atoms, 294 k-points): from 14 s (1 step) to 37 s (5 steps) on 4 vCPUs (AMD EPYC), summing to 2.0 min.", "r²SCAN single point with band energies, 3 runs (8 atoms, 72 k-points, bands at 29 k-points): 8 to 10 s each on 4 vCPUs (AMD EPYC), summing to 27 s.", "Together these used 9.9 vCPU-minutes."]}}